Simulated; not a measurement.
{"title": "Selective deposition: the packing of a layer of IMe [1,3-dimethylimidazol-2-ylidene] on amorphous Al₂O₃ with 7.2 OH per nm²", "series": [{"series": "Selective deposition: a layer of IMe [1,3-dimethylimidazol-2-ylidene] on each surface", "what_changes": "the surface"}, {"series": "Selective deposition: a layer of each inhibitor on amorphous Al₂O₃ with 7.2 OH per nm²", "what_changes": "the inhibitor"}], "layer": "a layer of whole IMe molecules", "equation": "IMe → IMe*", "notation": "A star marks what is bound to the surface.", "method": {"slab": "The slab was cut from a glass that the learned potential PET-MAD-S 1.6 quenched from the melt, and that r²SCAN+rVV10 relaxed to zero stress. Its lower part is held, and carries three split water molecules. That potential placed the water, and annealed the slab, and r²SCAN+rVV10 then chose among several forms. For this record DFT relaxed all but the 52 held atoms of the slab's 111 (Al₃₆H₁₄O₆₁), in a periodic cell of 10.36 by 10.70 Å at 90° (1.11 nm²) that is 30 Å high.", "dft": "Plane-wave PAW DFT in our DFT code, with a cutoff of 540 eV (around which the plane waves fade out), the Γ point alone, Gaussian smearing of 0.01 eV and a dipole correction. Each gas is one molecule in a box, at the same cutoff. Structures were converged on r²SCAN+rVV10's own forces, nearly always to 0.04 eV/Å, and to 0.1 unless a doubt says otherwise, by our optimiser, in which a learned potential only chooses the next point. Each energy is then a single point with a search for lower electronic states, magnetic ones included. The values in HSE06-D3(BJ), optB88-vdW, rev-vdW-DF2 and ωB97M-V are such single points on r²SCAN+rVV10's structures, and not those methods' own minima or saddles. VASP 6.6.1 repeated r²SCAN+rVV10's single points, with its own PAW datasets and a cutoff of 600 eV.", "form": "Its form is the adsorbed molecule's, with no further reaction. Our rule on r²SCAN+rVV10's rates picked it as the likeliest to last, of the forms that were calculated.", "search": "Molecules were added one at a time, from 213 starts in all, which the potential PET-MAD (PET-MAD-S 1.6, learned from r²SCAN without spin), with D3(BJ) added, relaxed and ranked. The molecules could change their sites, and evenly spaced starts were tried too. The best were also annealed from 450 K with a second learned potential. At each listed coverage DFT took a few steps from the best few of each search, and relaxed the lowest. A lower packing may exist."}, "known_errors": ["This method's transition states missed our check against measurements: r²SCAN+rVV10 put 18 of 19, mostly of small molecules on silicon and metals, lower against the gas than experiments do, and was off by 0.38 eV on average (76% of their mean size, or 3.7 decades in a rate at 250 °C), and rev-vdW-DF2 by 0.30 eV (59%). A second check judged r²SCAN+rVV10's mean errors by pass marks that we fixed beforehand. Its measurements are mostly of small molecules, and its desorptions mostly of weakly bound ones, near 200 K. The 55 free-energy barriers to desorption from metals were 22% off, mostly too high, which passes, but is no better than guessing one value for all (rev-vdW-DF2 was 30% off, mostly too low, and misses). Without Au and Ag r²SCAN+rVV10's error is 32%, which would miss. The 31 on bare oxides and graphite were 18% off, which passes (rev-vdW-DF2 was 29% off, and misses). The 20 prefactors of desorption were 1.5 decades off, mostly too high, which only just passes, but is no better than guessing one value for all. The 16 free-energy barriers to a first reaction on metals were 26% off, mostly too low, which misses (rev-vdW-DF2 was 26% off, mostly too low, and misses). The 14 free-energy barriers to a layer's decomposition on metals were 51% off, mostly too high, which misses, and is no better than guessing one value for all (rev-vdW-DF2 was 50% off, and misses). The worst was four times too high, in a perfect layer that left its fragments no free site, and 3 more layers gave no value. The 10 chances that a precursor reacts at a collision were 4.2 decades off, too high in 8, which misses, and is no better than guessing one value for all (rev-vdW-DF2 was 4.0 decades off, too high in 8, and misses). About half of those references are our estimates from the dose that saturates a face, whereas the calculation is for its best site. The 12 chances that H₂ or CH₄ reacts at a collision with a metal were 1.6 decades off, too high in 12, which passes (rev-vdW-DF2 was 1.0 decades off, too high in 10, and passes). The 43 full layers' densities were 27% off, which misses. On metals the outcome was right for 42 of 43 molecules that react on heating, and 18 of 27 that leave whole, which misses. Another 5 of its slowest cases hadn't ended. No rate was checked for a precursor of Mo, Ru or Hf, on a native oxide, or for any precursor on a layer.", "Of 30 random early layers that were searched again, twice as hard and from another seed, 28 (nine on conductors) were compared in r²SCAN+rVV10, as the other two had since been given another form. The full layer's count changed in 10 (36%), by one molecule in seven and by two in three, so its density is rough. At the same coverage the mean energy of adding moved by 0.05 eV on average (4% of its mean size), either way. The first molecule's moved by over 0.1 eV in five, and by 0.69 eV (32%) at most.", "This is one patch of 1.1 nm² of one glass, whose sites differ from each other and from other patches'.", "Every molecule takes one form, that of the first on the clean face, and counts only if it lies about as close to the face as that. Later reactions, such as further bonds to the face or cross-links, are left out, as are the barriers to adding each molecule. The cell holds a whole number of molecules, so the density comes in steps of 0.90 per nm². A real layer has disorder and gaps that so small a cell can't show.", "Energies are electronic ones, extrapolated to no smearing, with no zero-point, thermal or entropy terms and no spin–orbit coupling. They hold for this slab and coverage, and the slab's size wasn't varied for this case.", "These are calculated steps on ideal slabs, and no forecast of whether or where a film grows, even where the methods agree. A rule that we built on such steps called 22 of 50 published cases of selective deposition rightly (44%), where always saying “no selectivity” gets 25.", "The Al₂O₃ slab isn't in its lowest form. The values here count from the slab as it was prepared, unless they say otherwise."], "doubts": ["Some of these results are doubtful; see the notes after them."], "coverages": {"about": "An energy of adding is the equation's, for each molecule that was added since the row before, and is negative where that is favourable. Heights are those of each molecule's top atom above the clean face's four highest heavy atoms. The hidden share and the widest opening (a circle's diameter) are of the molecules' van der Waals spheres, seen from straight above. The spacing is the mean distance to the nearest molecule's foot. Charges are Bader's, for each molecule's largest fragment. All but the energies are r²SCAN+rVV10's.", "in_order": [{"molecules": 0, "per_nm2": 0.0, "protons_on_the_face": {"O–H": 8}, "dipole_e_Å": -0.24, "levels_from_the_vacuum_eV": {"highest_filled": -6.73, "lowest_empty": -2.13}}, {"molecules": 1, "per_nm2": 0.9, "is": "the full layer", "energy_of_adding_eV": {"r²SCAN+rVV10": -1.89, "rev-vdW-DF2": -1.8, "optB88-vdW": -1.99, "HSE06-D3(BJ)": -1.88, "ωB97M-V": -1.94, "r²SCAN+rVV10 in VASP": -1.91}, "bonds_to_the_face": {"C–Al": {"for_each_molecule": 1.0, "mean_Å": 2.08}}, "heights_Å": [3.9], "spacing_Å": 10.4, "hidden_share": 0.27, "widest_opening_Å": 7.6, "charge_e": 0.04, "protons_on_the_face": {"O–H": 8}, "dipole_e_Å": 0.6, "levels_from_the_vacuum_eV": {"highest_filled": -5.45, "lowest_empty": -0.83}}, {"molecules": 2, "per_nm2": 1.8, "is": "one more than the full layer", "bonds_to_the_face": {"C–Al": {"for_each_molecule": 1.0, "mean_Å": 2.21}}, "heights_Å": [3.4, 3.7], "spacing_Å": 4.9, "hidden_share": 0.59, "widest_opening_Å": 4.2, "charge_e": 0.02, "protons_on_the_face": {"O–H": 8}, "dipole_e_Å": 0.94, "levels_from_the_vacuum_eV": {"highest_filled": -4.88, "lowest_empty": -0.33}}]}, "full_layer": {"criterion": "By our own criterion the layer is full once further molecules would each gain over 0.5 eV less than the first, on average. That is the least limit that we use.", "molecules": 1, "per_nm2": 0.9, "count_by_each_method_among_the_listed_coverages": {"r²SCAN+rVV10": 1, "rev-vdW-DF2": 1, "optB88-vdW": 1, "HSE06-D3(BJ)": 1, "ωB97M-V": 1}}, "values": [{"quantity": "the energy of adding the first molecule", "eV": {"r²SCAN+rVV10": -1.89, "rev-vdW-DF2": -1.8, "optB88-vdW": -1.99, "HSE06-D3(BJ)": -1.88, "ωB97M-V": -1.94, "r²SCAN+rVV10 in VASP": -1.91}, "agreement": "The slab's 5 methods with dispersion agree on the sign, and span 0.19 eV, or 10% of r²SCAN+rVV10's value."}], "desorption": {"about": "Rates are by transition-state theory, from each named method's energies on r²SCAN+rVV10's structures, with a value for each temperature. The spread is the range of the methods' logarithms. rev-vdW-DF2 and optB88-vdW are close kin, so their agreement shows little. Gases are ideal, with their translation, rigid rotation, symmetry number and spin. Calculated vibrations are r²SCAN+rVV10's harmonic ones, of the whole molecule and of the surface's light atoms that it engages. A small imaginary one counts as real, and any under 50 cm⁻¹ is raised to that. Every site is taken to cover 0.2 nm², to match the calculated one, to ignore its neighbours and to trap each molecule that strikes it while it's empty. Desorption follows from that by detailed balance. “At once” marks a constant over kT/h, about 10¹³ s⁻¹, where this theory fails and no spread is given. Tunnelling, other conformers and a weakly bound molecule's free gliding are left out, so the spread isn't the whole error. These are single steps on an ideal face, and not rates of growth. The rates below, of a molecule alone and from the full layer, both take the vibrations of a lone molecule on the clean face.", "celsius": [150, 250, 350, 450], "log10_per_second_alone": {"r²SCAN+rVV10": [-2.8, 1.2, 3.9, 5.8], "rev-vdW-DF2": [-1.6, 2.2, 4.7, 6.5], "optB88-vdW": [-3.9, 0.3, 3.1, 5.2], "HSE06-D3(BJ)": [-2.7, 1.3, 4.0, 5.9], "ωB97M-V": [-3.3, 0.8, 3.5, 5.5], "spread": [2.3, 1.9, 1.6, 1.3]}}, "structure": {"about": "The full layer as r²SCAN+rVV10 relaxed it, in Å, without the hydrogens on carbon. The vacuum lies along +z.", "cell_in_the_plane": [[10.36, 0.0], [-0.07, 10.7]], "molecules": ["C 9.46 5.27 18.40; N 8.01 5.26 18.56; C 7.42 5.11 19.79; C 6.08 5.18 19.59; N 5.90 5.37 18.24; C 4.59 5.52 17.63; C 7.08 5.43 17.59"], "atoms_of_the_face_that_they_are_bonded_to": "Al 7.53 5.60 15.56"}, "notes_on_the_results": {"doubts": ["The layer that we call full hides 27% of the face, not counting the face's own groups, and has an opening 7.6 Å wide. One more molecule can be added, and only our criterion on its energy stops the layer there."]}, "run_times": ["search for a layer's packing with the learned potential PET-MAD and D3(BJ), 3 runs (126 to 156 atoms): 651 to 860 s each on 32 vCPUs (AMD EPYC).", "r²SCAN+rVV10 relaxation in our DFT code, with the learned potential PET-MAD choosing the steps, 2 runs (111 atoms): 24 to 377 s each on 16 vCPUs (AMD EPYC, Intel Xeon).", "r²SCAN+rVV10 single point in our DFT code, with a search for lower electronic states, 4 runs (111 to 141 atoms): 44 to 161 s each on 16 vCPUs (AMD EPYC, Intel Xeon).", "anneals by molecular dynamics, and relaxations with a learned potential, and not DFT, 2 runs (126 to 141 atoms): 34 to 193 s each on one shared H100.", "r²SCAN+rVV10 start of a relaxation in our DFT code, with the learned potential PET-MAD choosing the steps, 10 runs (126 to 141 atoms): 29 to 140 s each on 16 vCPUs (AMD EPYC, Intel Xeon).", "r²SCAN+rVV10 relaxation of a molecule in our DFT code, with the learned potential PET-MAD choosing the steps (15 atoms): 32 s on 8 vCPUs (AMD EPYC).", "r²SCAN+rVV10 single point of a molecule in our DFT code, with a search for lower electronic states (15 atoms): 31 s on 8 vCPUs (AMD EPYC).", "rev-vdW-DF2 single point in our DFT code, with a search for lower electronic states, 4 runs (111 to 141 atoms): 28 to 103 s each on 16 vCPUs (AMD EPYC, Intel Xeon).", "optB88-vdW single point in our DFT code, with a search for lower electronic states, 4 runs (111 to 141 atoms): 28 to 111 s each on 16 vCPUs (AMD EPYC, Intel Xeon).", "HSE06-D3(BJ) single point in our DFT code, with a search for lower electronic states (111 atoms): 16 s on one H200.", "ωB97M-V single point in our DFT code, with a search for lower electronic states (111 atoms): 22 s on one H200.", "HSE06-D3(BJ) single point in our DFT code, with a search for lower electronic states, 3 runs (111 to 141 atoms): 447 to 521 s each on 16 vCPUs (Intel Xeon).", "ωB97M-V single point in our DFT code, with a search for lower electronic states, 3 runs (111 to 141 atoms): 308 to 373 s each on 16 vCPUs (AMD EPYC).", "rev-vdW-DF2 single point of a molecule in our DFT code, with a search for lower electronic states (15 atoms): 16 s on 8 vCPUs (AMD EPYC).", "optB88-vdW single point of a molecule in our DFT code, with a search for lower electronic states (15 atoms): 57 s on 8 vCPUs (Intel Xeon).", "HSE06-D3(BJ) single point of a molecule in our DFT code, with a search for lower electronic states (15 atoms): 72 s on 8 vCPUs (Intel Xeon).", "ωB97M-V single point of a molecule in our DFT code, with a search for lower electronic states (15 atoms): 153 s on 8 vCPUs (Intel Xeon)."]}